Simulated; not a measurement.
{"formula": "Pa3NpN7", "space_group": "Cmcm", "property": "Mössbauer parameters", "of": {"nucleus": "237Np"}, "method": {"name": "r²SCAN", "program": "dft", "known_error": "In our tests its isomer shifts missed 6 measured ones by 6 mm/s on average, of a range of 92."}, "notes": ["The parameters are for atoms at rest. They are calculated with harder PAW data than usual. Velocities are for the γ ray of 59.54 keV. The coupling is eQVzz, for the ground level's tabulated quadrupole moment Q of +3886 mb (Stone, IAEA, INDC(NDS)-0833, 2021).", "The isomer shift is against NpAl₂, from the density at the nucleus by a straight line that is fitted to the measured shifts of 6 sites. So few sites, of which only one is in a metal, make the known error itself unsure. The one of Np(VI) was missed by 16 mm/s when it was left out of the fit. We haven't compared this nucleus's calculated couplings with measured ones.", "Spin–orbit coupling is left out, which can move the gradients at and beside Pa and Np. In our tests it moved some heavy elements' by next to nothing, and Bi's in Bi₂Se₃ by over half.", "The gradients are those of the magnetic state, whose order, uneven filling of the orbitals or slight distortion can give a site a gradient or an asymmetry that the structure's symmetry forbids.", "The remaining notes are on the crystal's structure and ground state.", "Few compounds of Pa have been made, so a missing competing phase is likelier than usual.", "A partly filled 5f shell has several states in r²SCAN, and a calculation can end in one that is up to 0.1 eV per atom above the lowest, with another gap and another ranking of the magnetic orders.", "The ground state's moments on neptunium are the spins alone, without the orbital moments that spin–orbit coupling brings. The real moments on neptunium, and their order, may be quite different, or they may vanish.", "r²SCAN puts the filled 5f levels of neptunium too high and the empty ones too low, so the real gap may be much wider than r²SCAN's.", "With spin–orbit coupling a gap in r²SCAN is usually too narrow, so it needn't be nearer the real one than the gap without.", "r²SCAN can choose the wrong magnetic order, or give one to a crystal that really has none."], "caution": "The crystal's structure or ground state is in some doubt; see the notes after the results.", "structure": {"cell": {"a": 7.574, "b": 10.757, "c": 7.59}, "sites": [["Pa", "4a", 0, 0, 0], ["Pa", "8g", 0.2347, 0.2613, 0.25], ["Np", "4b", 0, 0.5, 0], ["N", "4c", 0, 0.1346, 0.25], ["N", "4c", 0, 0.4072, 0.25], ["N", "4c", 0, 0.8716, 0.25], ["N", "16h", 0.2188, 0.3755, 0.5241]], "relaxed_in": "r²SCAN", "starting_structure": "a calculated one from the Alexandria database"}, "values": {"sites": {"Np": {"isomer_shift_mm_per_s": -50, "quadrupole_coupling_mm_per_s": null}}}, "ground_state": {"method": "r²SCAN", "program": "dft", "energy_above_hull_meV_per_atom": 6, "magnetic_order": "ferromagnetic", "kind_of_order_is_decided_in_this_method": false}, "notes_on_the_results": {"notes": ["At Np the calculation gives a quadrupole coupling eQVzz of +133.35 mm/s, from Vzz = +68.2 at 62° to its shortest bond (to N) and η = 0.22, with Vzz in 10²¹ V/m².", "No quadrupole coupling is given as a value, since the f shell may be partly filled, and this calculation can't be relied on for which of its orbitals are filled.", "No hyperfine field is given, since at Np it usually comes mostly from the 5f electrons' orbital moment, which needs spin–orbit coupling.", "The remaining notes are on the crystal's structure and ground state.", "The magnetic order is undecided, since the lowest states are too close to rank with confidence."]}, "run_times": {"this_property": ["r²SCAN single point with electric field gradients (22 atoms, 180 k-points, spin-polarised, 800 eV cutoff): 80 s on 16 vCPUs (AMD EPYC)."]}}